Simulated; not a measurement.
{"formula": "PbPaUS6", "space_group": "P-31c", "property": "band gap", "method": {"name": "HSE06, without phonons or spin–orbit coupling", "program": "dft", "known_error": "We have no test on such magnets, and in our tests on four magnetic dioxides of actinides HSE06 missed the measured gap by 0.3 eV on average."}, "notes": ["Spin–orbit coupling, which is left out, splits a partly filled f shell, and may change this gap markedly.", "Coordinates of k are in the reciprocal axes of the conventional cell.", "The remaining notes are on the crystal's structure and ground state.", "Few compounds of Pa have been made, so a missing competing phase is likelier than usual.", "A partly filled 5f shell has several states in r²SCAN, and a calculation can end in one that is up to 0.1 eV per atom above the lowest, with another gap and another ranking of the magnetic orders.", "The ground state's moments on uranium are the spins alone, without the orbital moments that spin–orbit coupling brings. The real moments on uranium, and their order, may be quite different, or they may vanish.", "r²SCAN puts the filled 5f levels of uranium too high and the empty ones too low, so the real gap may be much wider than r²SCAN's.", "r²SCAN+rVV10 can choose the wrong magnetic order, or give one to a crystal that really has none."], "caution": "The crystal's structure or ground state is in some doubt; see the notes after the results.", "values": {"band_gap_eV": 1.42, "gap_type": "direct", "valence_top_at": "Γ", "conduction_bottom_at": "Γ", "least_direct_gap_eV": 1.42, "band_gap_with_spin_orbit_eV": null}, "structure": {"cell": {"a": 6.911, "c": 11.924}, "sites": [["Pb", "2b", 0, 0, 0], ["Pa", "2c", "1/3", "2/3", 0.25], ["U", "2d", "2/3", "1/3", 0.25], ["S", "12i", 0.0028, 0.3648, 0.6306]], "relaxed_in": "r²SCAN+rVV10", "starting_structure": "a calculated one from the Alexandria database"}, "ground_state": {"method": "r²SCAN+rVV10", "program": "dft", "energy_above_hull_meV_per_atom": 63, "band_gap_eV": 0.77, "band_gap_with_spin_orbit_eV": 0.59, "magnetic_order": "antiferromagnetic", "kind_of_order_is_decided_in_this_method": false}, "notes_on_the_results": {"notes": ["The conduction bands are as low at a point near k = (0.08, 0.08, 0.17), to within 0.01 eV.", "HSE06 with spin–orbit coupling isn't set up here for magnets. The change that the coupling makes in r²SCAN+rVV10 would leave a gap of 1.24 eV, but what it does to this partly filled shell there needn't hold in HSE06.", "The remaining notes are on the crystal's structure and ground state.", "The magnetic order is undecided, since the lowest states are too close to rank with confidence.", "The gap depends on the order: in r²SCAN+rVV10 and on the same k-points, another state, with a net moment of 1.0 μB per formula unit, has a gap that is 0.05 eV narrower."]}, "run_times": {"this_property": ["HSE06 single point with band energies, 2 runs (18 atoms, 18 k-points, bands at 4 k-points, spin-polarised): 8.4 to 9.6 min each on 16 vCPUs (Intel Xeon).", "PBEsol+U single point, 2 runs (18 atoms, 12 k-points, spin-polarised): 40 to 69 s each on 4 vCPUs (Intel Xeon).", "PBEsol+U search for the lowest filling of the orbitals (18 atoms, 12 k-points, spin-polarised, light settings): 75 s on 4 vCPUs (Intel Xeon).", "Together these used 5.0 vCPU-hours."]}}